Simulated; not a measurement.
{"formula": "Li2YMnSe4", "space_group": "P2/m", "property": "Bader charges", "method": {"name": "r²SCAN, with Bader's analysis of the density", "program": "our DFT code", "known_error": "In our tests on over 100 crystals, our DFT code's and VASP's mean charges of an element differed by 0.01 e in the median, and by about 0.3 e at most, in perchlorates, where our DFT code's match a calculation with all the electrons."}, "notes": ["Sites are numbered by element in the order of the structure's list, and are given only where an element's atoms differ by 0.05 e or more.", "A Bader charge is not an oxidation state: in a salt it's usually smaller, and in an alloy it also counts how the atoms share the space.", "Our own script averages the atoms' charges, and gives any maximum of the density on a bond between two like atoms of a non-metal or metalloid to those atoms.", "Electrons between the atoms, as in an electride, count as an atom's unless the density has a maximum there.", "The remaining notes are on the crystal's structure and ground state.", "Without a U, r²SCAN can turn an insulating sulfide or selenide with moments into a metal, as r²SCAN did GaV₄S₈ in our tests, though most such metals had no gap in HSE06 either.", "r²SCAN can give a metal moments that are too large, or that the real one lacks, and can choose the wrong order."], "structure": {"cell": {"a": 6.73, "b": 3.922, "c": 6.776, "beta": 109.05}, "sites": [["Li", "1a", 0, 0, 0], ["Li", "1e", 0.5, 0.5, 0], ["Y", "1f", 0, 0.5, 0.5], ["Mn", "1g", 0.5, 0, 0.5], ["Se", "2m", 0.2695, 0, 0.7471], ["Se", "2n", 0.2706, 0.5, 0.2583]], "relaxed_in": "r²SCAN", "starting_structure": "a calculated one from the Alexandria database"}, "values": {"mean_charges_e": {"Li": 0.9, "Y": 1.95, "Mn": 1.22, "Se": -1.24}, "charges_of_unlike_sites_e": {"Se1": -1.28, "Se2": -1.2}, "mean_basin_volumes_Å3": {"Li": 3.9, "Y": 14.5, "Mn": 12.0, "Se": 33.7}}, "ground_state": {"method": "r²SCAN", "program": "our DFT code", "energy_above_hull_meV_per_atom": 49, "magnetic_order": "ferromagnetic"}, "run_times": {"this_property": ["Our DFT code, r²SCAN single point with Bader charges (8 atoms, 540 k-points, spin-polarised): 49 s on 16 vCPUs (Intel Xeon)."]}}